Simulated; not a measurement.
{"formula": "Rh2ZnSn4", "space_group": "R-3m", "property": "Mössbauer parameters", "of": {"nucleus": "119Sn"}, "method": {"name": "r²SCAN", "program": "dft", "known_error": "In our tests its isomer shifts missed 27 measured ones by 0.12 mm/s on average, and its splittings were typically a quarter off, and too large for tin(II)."}, "notes": ["The parameters are for atoms at rest. Velocities are for the γ ray of 23.87 keV. The splitting has the sign of eQVzz, for the excited level's tabulated quadrupole moment Q of −132 mb (Stone, IAEA, INDC(NDS)-0833, 2021). A site's number counts its element's sites in the structure's order.", "The isomer shift is against CaSnO₃ or SnO₂, from the density at the nucleus by a straight line that is fitted to the measured shifts of 27 sites. How well it ranks similar crystals hasn't been tested.", "Spin–orbit coupling is left out, which can move the gradients at and beside Sn. In our tests it moved some heavy elements' by next to nothing, and Bi's in Bi₂Se₃ by over half.", "The remaining notes are on the crystal's structure and ground state.", "r²SCAN puts grey tin, the reference for Sn, about 0.1 eV per atom too far below white tin, the metal (against the real difference in Mehl et al., arXiv:2010.07168). So a metal's formation energy can be about 0.1 eV too high for each Sn atom, as our fit to measured intermetallics also finds, with a wide scatter. That changes its energy above the hull only where elemental Sn is a competing phase."], "structure": {"cell": {"a": 4.337, "c": 26.846}, "sites": [["Rh", "6c", 0, 0, 0.0955], ["Zn", "3a", 0, 0, 0], ["Sn", "6c", 0, 0, 0.2], ["Sn", "6c", 0, 0, 0.3895]], "relaxed_in": "r²SCAN", "starting_structure": "a calculated one from the Alexandria database"}, "values": {"sites": {"Sn1": {"isomer_shift_mm_per_s": 1.78, "quadrupole_splitting_mm_per_s": -0.14, "Vzz_1e21_V_per_m2": 1.71, "asymmetry": 0, "Vzz_axis": "along c (towards a neighbouring Rh)"}, "Sn2": {"isomer_shift_mm_per_s": 1.98, "quadrupole_splitting_mm_per_s": -1.21, "Vzz_1e21_V_per_m2": 14.6, "asymmetry": 0, "Vzz_axis": "along c"}}, "mean_isomer_shift_mm_per_s": 1.88}, "ground_state": {"method": "r²SCAN", "program": "dft", "energy_above_hull_meV_per_atom": 41, "magnetic_order": "none"}, "notes_on_the_results": {"notes": ["By Löwdin's projections, Sn1's valence shell holds 1.37 s and 2.53 p electrons, of which the p orbital along the axis of Vzz holds 0.84 electrons, and the two across it 0.84 each on average; Sn2's valence shell holds 1.55 s and 2.78 p electrons, of which the p orbital along the axis of Vzz holds 0.84 electrons, and the two across it 0.97 each on average. These counts move charge from anions to cations, so they compare only between sites with like neighbours, and to about 0.03 electron. In our tests an imbalance of under 0.2 electron followed the gradient poorly. In a few test crystals an s electron was worth about +3.6 mm/s of shift, and a p electron −0.4."]}, "run_times": {"this_property": ["r²SCAN single point with electric field gradients (7 atoms, 3,200 k-points): 8 s on 16 vCPUs (AMD EPYC).", "r²SCAN single point with electric field gradients (7 atoms, 1,350 k-points): 19 s on 4 vCPUs (AMD EPYC).", "r²SCAN single point (7 atoms, 722 k-points): 18 s on 4 vCPUs (AMD EPYC).", "Together these used 4.6 vCPU-minutes."]}}